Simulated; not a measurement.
{"formula": "K2NaBP2", "space_group": "C2/m", "property": "band gap", "method": {"name": "HSE06, without phonons or spin–orbit coupling, but for the values that name the coupling", "program": "dft", "known_error": "In our tests on 150 semiconductors to which it gave 1 to 4 eV, HSE06 missed the measured gap by 0.3 eV on average, and was up to about 1 eV too narrow in ionic ones."}, "notes": ["Coordinates of k are in the reciprocal axes of the conventional cell."], "values": {"band_gap_eV": 2.54, "gap_type": "indirect", "valence_top_at": "zone-boundary point k = (1, 0, 0)", "conduction_bottom_at": "zone-boundary point k = (0.5, 0.5, −0.5)", "least_direct_gap_eV": 2.69, "least_direct_gap_at": "Γ", "band_gap_with_spin_orbit_eV": 2.54}, "structure": {"cell": {"a": 12.406, "b": 4.959, "c": 12.019, "beta": 120.44}, "sites": [["K", "4i", 0.3234, 0, 0.4086], ["K", "4i", 0.4844, 0, 0.8227], ["Na", "4i", 0.2022, 0, 0.8669], ["B", "2a", 0, 0, 0], ["B", "2c", 0, 0, 0.5], ["P", "4i", 0.0323, 0, 0.3722], ["P", "4i", 0.1654, 0, 0.0896]], "relaxed_in": "r²SCAN+rVV10", "starting_structure": "a measured one from the Crystallography Open Database"}, "ground_state": {"method": "r²SCAN+rVV10", "program": "dft", "energy_above_hull_meV_per_atom": 0, "band_gap_eV": 2.11, "magnetic_order": "none"}, "notes_on_the_results": {"notes": ["Spin–orbit coupling doesn't change the gap in r²SCAN on this structure, and so is taken not to change HSE06's."]}, "run_times": {"this_property": ["HSE06 single point with band energies (12 atoms, 30 k-points, bands at 6 k-points): 23 s on 16 vCPUs (AMD EPYC).", "r²SCAN single point, 2 runs (12 atoms): 12 s (30 k-points) and 17 s (144 k-points) on 4 vCPUs (AMD EPYC).", "r²SCAN single point with band energies (12 atoms, 30 k-points, bands at 52 k-points): 7 s on 16 vCPUs (AMD EPYC).", "r²SCAN single point with band energies, 2 runs (12 atoms, 30 k-points): 9 s (bands at 12 k-points) and 15 s (bands at 35 k-points) on 4 vCPUs (AMD EPYC).", "r²SCAN+SOC single point with band energies (12 atoms, 30 k-points, with a search for the band edges over many further k-points): 11 s on 16 vCPUs (AMD EPYC).", "Together these used 14 vCPU-minutes.", "Of these, the runs added for a study of the band edges with spin–orbit coupling (methods run: r²SCAN, r²SCAN+SOC) used 8.3 vCPU-minutes.", "A calculation may also rest on runs that weren't added for it."]}}